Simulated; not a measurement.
{"formula": "HfNiPb", "space_group": "F-43m", "property": "refractive index and optical absorption", "method": {"name": "r²SCAN by independent particles, moved to HSE06's gap, without excitons, local fields, phonons or spin–orbit coupling", "program": "dft", "known_error": "In our tests on 54 crystals with direct gaps over 1.2 eV, it missed the refractive index measured below the gap by 3% on average, while Abbe numbers were about a quarter too high, and absorption near the edge was often only half the measured."}, "notes": ["The onsets share the error of HSE06's gap. In our tests on eight compounds of Cr, Fe, Co or Ni without moments, HSE06's gap was always wider than the measured one, by 0.5 to 2.3 eV, about as much as it lay above plain r²SCAN's.", "The remaining notes are on the crystal's structure and ground state.", "Without spin–orbit coupling, the gap in r²SCAN of a compound of Pb, Bi or Po can be far wider than the real one, as it is in PbTe and Bi₂Te₃."], "caution": "Some of these results are doubtful; see the notes after them.", "values": {"refractive_index_at_long_wavelengths": 4.47, "electronic_permittivity": 20.0, "refractive_index_at_589_nm": 4.74, "abbe_number": null, "onset_of_direct_absorption_at_1_per_μm_eV": 1.52, "onset_above_band_gap_eV": 1.24, "onset_of_direct_absorption_at_10_per_μm_eV": 1.57, "direct_absorption_at_589_nm_per_μm": 50, "efficiency_of_an_ideal_solar_cell_0.5_μm_thick_by_direct_absorption_percent": 1.4}, "structure": {"cell": {"a": 6.162}, "sites": [["Hf", "4a", 0, 0, 0], ["Ni", "4c", 0.25, 0.25, 0.25], ["Pb", "4b", 0.5, 0.5, 0.5]], "relaxed_in": "r²SCAN", "starting_structure": "a calculated one from the Alexandria database"}, "ground_state": {"method": "r²SCAN", "program": "dft", "energy_above_hull_meV_per_atom": 0, "magnetic_order": "none"}, "notes_on_the_results": {"notes": ["Every transition is moved up by 0.07 eV, which makes the least direct gap 1.52 eV, as in HSE06. The band gap in HSE06 is 0.29 eV, and without phonons nothing is absorbed between the two.", "The transition across r²SCAN's least direct gap, at X, is allowed: its Kane energy 2|p|²/m is 1.79 eV, as a mean over polarisations. That is summed over the 2 transitions within about 0.03 eV of the lowest.", "Up to 9 eV, the mean ε₂, smoothed by 0.1 eV, has peaks of 25 at 1.8 eV, 28 at 3.5 eV and 16 at 5.4 eV.", "Light of 589 nm lies above the direct gap, so the index there is the real part of a complex one, which we haven't tested and which can change fast with the wavelength. The index doesn't rise from 656 nm to 486, where it is 5.17 and 4.32, so it has no Abbe number.", "Sunlight (AM1.5G) offers 69.0 mA/cm² above the band gap of 0.29 eV, of which a film 500 nm thick on a mirror, with no reflection at its front, absorbs 28.1 by direct transitions. With only the radiative loss of a perfect absorber with that gap, a film's efficiency would be 1.4%. With so indirect a gap a real film also absorbs with a phonon's help, as silicon does, and could be far more efficient.", "Spin–orbit coupling, which is left out, narrows the least direct gap by 0.51 eV, and may move the onsets by as much. A solar cell's efficiency could be far from this one."]}, "run_times": {"this_property": ["HSE06 single point (3 atoms, 6×6×6 k-mesh): 9 s on 16 vCPUs (Intel Xeon).", "r²SCAN single point with independent-particle optics (3 atoms, 8×8×8 k-mesh, 52 bands, k·p interpolation between the k-points): 17 s on 4 vCPUs (Intel Xeon).", "r²SCAN single point with independent-particle optics (3 atoms, 8×8×8 k-mesh, 1 k-point for the optics, 16 empty bands): 8 s on 4 vCPUs (Intel Xeon).", "Together these used 4.1 vCPU-minutes."]}}